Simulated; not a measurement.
{"formula": "V2Ru5Ge", "space_group": "Pbam", "property": "magnetic ground state among collinear orders", "method": {"name": "r²SCAN", "program": "dft", "known_error": "On metals of V to Ni other than oxides and halides in our tests, it told rightly whether a magnet has a net moment or is an antiferromagnet in 82 of 96, made strong magnets' net moments 14% too large on average, and gave moments to 13 of 22 that have no magnetic order. Its competing phases and elements may have used any of our builds. Put on one zero, their energies agreed within 0.13 meV per atom in nine of ten, but about one magnetic run in fifty ended in another state."}, "values": {"magnetic_order": "none", "kind_of_order_is_decided_in_this_method": true, "net_moment_μB_per_formula_unit": 0.0}, "structure": {"cell": {"a": 5.247, "b": 10.105, "c": 4.055}, "sites": [["V", "4g", 0.1487, 0.1401, 0], ["Ru", "2b", 0, 0, 0.5], ["Ru", "4g", 0.1789, 0.3879, 0], ["Ru", "4h", 0.1184, 0.738, 0.5], ["Ge", "2d", 0, 0.5, 0.5]], "relaxed_in": "r²SCAN", "starting_structure": "a calculated one from the Alexandria database"}, "ground_state": {"method": "r²SCAN", "program": "dft", "energy_above_hull_meV_per_atom": 12}, "notes_on_the_results": {"notes": ["No lower state came from starting with parallel spins."]}}